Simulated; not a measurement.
{"step": "Rh(CH2CHCH2)* + O* → Rh(CH2CHCH)* + OH*", "face": "Rh(100)", "about": "Part of a network of reactions for the thermal atomic layer deposition of Rh on itself. The slab was cut from the crystal at rev-vdW-DF2's lattice (a = 3.811 Å), and is 7.6 Å thick, with its lowest 60% of atoms held. In rev-vdW-DF2 its surface energy is 14% above that of the lowest face that was tried, (111). In rev-vdW-DF2's tests of this slab with Cl, CO and an adatom, a finer k-mesh than the energies' moved an energy of adsorption by up to 0.01 eV (0.6%), a wider cell (where the site was the same) by 0.007 eV (0.4%), and more held layers by 0.02 eV (1.1%), where the percentages are of those energies' mean size.", "method": "Plane-wave PAW DFT in our DFT code. rev-vdW-DF2 made the structures and vibrations, from starts that learned potentials proposed, and r²SCAN+rVV10, optB88-vdW and RPBE are single points on those structures. optB88-vdW is close kin to rev-vdW-DF2, so their agreement shows little, and RPBE has no dispersion, so it binds large fragments too weakly. A star marks what is adsorbed. Each fragment is alone in its cell on a clean face, where a film that grows is crowded and rough. Energies are electronic, with no zero-point energy unless they say so. The slab is Rh80, with its lowest 48 atoms held, in a cell of 1.16 nm² by 25 Å, with a dipole correction. Its k-mesh is 2×2 shifted for structures and 3×3 for energies, which are extrapolated from a Gaussian smearing of 0.2 eV. Each energy had a search for lower electronic states. rev-vdW-DF2's also tested for a magnet, and the other methods have spin only where it found one. Wavenumbers are with the slab held still, so by the reduced mass the stretch of a bond to one of its atoms is too low, by up to about half where that atom is much the lighter. Reactants and products are each at their lowest found, and apart, from runs that aren't among those timed here. Atoms count as bonded within 1.22 times the sum of their covalent radii plus 0.1 Å, and hollows of different stacking aren't told apart.", "search": "The learned potential PET-MAD began 18 scans and 40 guesses with the bonds half made, and refined the lowest, which it also tried at 24 other places. Another learned potential climbed from 32 copies of the lowest tops. DFT tried 4 of the lowest paths, and a lower one may exist. Moves between sites and conformers are taken to be faster than the step. One calculator jumped between all these structures, which is the likely cause of any warning on its trajectory's energy.", "known_errors": ["Against 15 barriers of small molecules on Ru, Rh, Ir and NiAl, derived from measurements (three are those of functionals that match molecular beams, one of them RPBE), the mean absolute error was 0.41 eV (46% of the mean size) in rev-vdW-DF2, 0.50 (55%) in r²SCAN+rVV10, 0.35 (39%) in optB88-vdW and 0.16 (18%) in RPBE. On average rev-vdW-DF2 put the 7 from the gas 0.56 eV (77%) too low, the 5 splittings on the surface 0.29 eV (31%) too low and the 3 recombinations 0.28 eV (22%) too high. In rev-vdW-DF2, 29 differences between them of over 0.2 eV (0.87 on average) were 58% off, and 86% had the right sign. So rev-vdW-DF2 missed our pass mark (0.2 eV and 25%, with differences under 50% off and 85% right in sign). RPBE met it. Trends between faces are barely tested. No measured case had a halogen, a precursor or a large ligand, or was on Mo or a silicide.", "In all 26 whole reactions that were checked against tabulated enthalpies (of metal halides, carbonyls and RuO₄), all four methods put the way from the gaseous precursor to the film too far uphill, by a mean 1.6 to 1.9 eV a molecule (47% to 57% of the mean size). Their spread doesn't show this error, and how it's shared among the steps is unknown.", "A random 162 steps were searched again on PET-MAD alone, about three times as hard and from another seed. In rev-vdW-DF2 its top was over 0.1 eV lower (about 14% of a typical barrier) in 24, and that much higher in 11. Only 10 of the lower ones were converged saddles that lead to the products, and those were at most 0.5 eV lower.", "As a test of the program alone, VASP made r²SCAN+rVV10 single points on the same structures for 1099 steps of smaller fragments without spin. Its barriers differed from our DFT code's by a mean 0.004 eV (0.6% of their mean size), and by at most 0.03."], "outcome": "The top is a saddle that was converged on DFT's forces, with a negative curvature along its mode. DFT relaxations from its two sides gave the structures before and after it. Those could stop at 0.05 eV/Å, so either may be a shelf and no true minimum.", "top_above_the_reactants_eV": {"rev-vdW-DF2": 0.92, "r²SCAN+rVV10": 1.0, "optB88-vdW": 1.01, "RPBE": 0.92, "range": "0.09 eV, 9% of their mean size (0.09 eV without RPBE)"}, "reaction_energy_eV": {"rev-vdW-DF2": -0.14, "r²SCAN+rVV10": -0.15, "optB88-vdW": -0.11, "RPBE": -0.24, "range": "0.13 eV, 81% of their mean size (0.04 eV without RPBE)", "signs": "agree"}, "rates": {"about": "By transition-state theory, at kT/h over the highest in free energy of the top and the two sides, with no tunnelling, diffusion or count of equivalent paths. Where two fragments meet, a constant is per site, and is to be multiplied by both coverages. The adsorbate's atoms vibrate harmonically on a rigid slab, with imaginary modes and those under 50 cm⁻¹ raised to that, which understates the entropy of what is loosely bound.", "°C": [200, 300, 400], "forward": {"rev-vdW-DF2_zero_point_change_to_the_top_eV": -0.14, "rev-vdW-DF2_prefactor_over_the_top_at_300_°C_per_s": "1.5e+12", "log10_rate_constant_per_s": {"rev-vdW-DF2": [3.9, 5.3, 6.4], "r²SCAN+rVV10": [3.0, 4.6, 5.7], "optB88-vdW": [2.9, 4.6, 5.7], "RPBE": [3.9, 5.3, 6.4], "range": [1.0, 0.7, 0.7], "range_without_RPBE": [1.0, 0.7, 0.7]}}, "backward": {"rev-vdW-DF2_zero_point_change_to_the_top_eV": -0.17, "rev-vdW-DF2_prefactor_over_the_top_at_300_°C_per_s": "3.4e+12", "log10_rate_constant_per_s": {"rev-vdW-DF2": [3.0, 4.7, 5.9], "r²SCAN+rVV10": [2.0, 3.9, 5.2], "optB88-vdW": [2.4, 4.2, 5.4], "RPBE": [2.0, 3.9, 5.2], "range": [1.0, 0.8, 0.7], "range_without_RPBE": [1.0, 0.8, 0.7]}}}, "in_rev-vdW-DF2": {"apart": {"Rh(CH2CHCH2)*": "Rh to 4 Rh; C to 1 Rh (×2)", "O*": "O to 4 Rh", "Rh(CH2CHCH)*": "Rh to 4 Rh; C to 2 Rh", "OH*": "O to 2 Rh"}, "along_the_path": {"before": {"eV_against_the_top_on_the_structures_mesh": -0.79, "parting_C7–H8_Å": 1.1, "forming_H8–O10_Å": 2.24, "bonded": "Rh to 4 Rh; C to 2 Rh; H to 1 Rh; O to 2 Rh"}, "top": {"eV_against_the_top_on_the_structures_mesh": 0.0, "parting_C7–H8_Å": 1.4, "forming_H8–O10_Å": 1.2, "bonded": "Rh to 4 Rh; C to 2 Rh; H to 1 Rh; O to 2 Rh"}, "after": {"eV_against_the_top_on_the_structures_mesh": -0.86, "parting_C7–H8_Å": 2.71, "forming_H8–O10_Å": 0.98, "bonded": "Rh to 4 Rh; C to 2 Rh; O to 2 Rh"}}, "at_the_top": {"bonds_to_the_slab_Å": {"Rh1–Rh(s)": [2.55, 2.56, 2.58, 2.58], "C7–Rh(s)": [2.03, 2.25], "H9–Rh(s)": [1.85], "O10–Rh(s)": [1.99, 2.0]}, "own_bonds_Å": {"Rh1–C2": 2.11, "Rh1–C5": 2.22, "C2–C5": 1.42, "C5–C7": 1.46, "C7–H8": 1.4, "C7–H9": 1.18, "H8–O10": 1.2}, "bader_charge_e": -0.66, "bader_charges_e": {"Rh1": 0.12, "C2": -0.12, "C5": -0.06, "C7": -0.36, "O10": -0.84}, "work_function_eV": {"clean": 5.37, "with_it": 4.85}, "d_band_centre_of_the_bonded_atoms_when_clean_eV": -1.69, "largest_move_of_a_slab_atom_Å": 0.13, "wavenumbers_cm-1": "1350i 75 118 125 161 190 208 329 351 400 422 470 498 509 649 683 853 896 944 1036 1153 1180 1230 1279 1349 1433 2188 2989 3002 3091", "structure_Å": "Rh1 0.00 0.00 1.73; C2 -0.83 -0.83 3.48; H3 -1.86 -0.47 3.53; H4 -0.21 -0.63 4.36; C5 -0.51 -1.95 2.67; H6 0.42 -2.49 2.89; C7 -1.45 -2.58 1.74; H8 -2.85 -2.53 1.84; H9 -1.47 -3.75 1.89; O10 -3.98 -2.69 1.51; Rh(s) 1.38 1.38 0.05; Rh(s) 1.39 -1.35 0.02; Rh(s) -1.35 1.35 0.04; Rh(s) -1.39 -1.39 0.10; Rh(s) -1.28 -4.10 0.09; Rh(s) -4.07 -4.09 0.09; Rh(s) -4.09 -1.29 0.07"}}, "run_times": ["a search for a fragment's poses with the learned potential PET-MAD (89 atoms): 625 s on 16 vCPUs (Intel Xeon).", "a search for a step's saddles with the learned potential PET-MAD (90 atoms): 782 s on 16 vCPUs (AMD EPYC).", "rev-vdW-DF2 search for a saddle and its ends in our DFT code, with the learned potential PET-MAD choosing the steps, 2 runs (90 atoms): 684 to 1,119 s each on 16 vCPUs (AMD EPYC, Intel Xeon).", "rev-vdW-DF2 relaxation of a slab in our DFT code (80 atoms): 67 s on 16 vCPUs (Intel Xeon).", "rev-vdW-DF2 single point on a slab in our DFT code, with a search for lower electronic states, 3 runs (80 to 90 atoms): 36 to 809 s each on 16 vCPUs (AMD EPYC).", "r²SCAN+rVV10 single point on a slab in our DFT code, with a search for lower electronic states, 2 runs (80 to 90 atoms): 157 to 233 s each on 16 vCPUs (AMD EPYC).", "optB88-vdW single point on a slab in our DFT code, with a search for lower electronic states, 2 runs (80 to 90 atoms): 129 to 145 s each on 16 vCPUs (AMD EPYC, Intel Xeon).", "RPBE single point on a slab in our DFT code, with a search for lower electronic states, 2 runs (80 to 90 atoms): 57 to 153 s each on 16 vCPUs (AMD EPYC, Intel Xeon).", "searches for saddles and their ends with a learned potential, and not DFT (90 atoms): 19 s on one shared H100.", "rev-vdW-DF2 force constants of an adsorbate by finite differences in our DFT code, 2 runs (90 atoms): 941 to 1,024 s each on 16 vCPUs (AMD EPYC)."]}